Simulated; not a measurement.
{"material": "amorphous Ba₀.₆Si₀.₄O₁.₄ on GaAs", "family": "amorphous insulators on silicon, germanium and other cubic channels", "design": {"channel": "GaAs", "host": "Ba", "guest": "Si", "share": 0.4, "nitrogen": 0}, "what": "one periodic stack of amorphous Ba₀.₆Si₀.₄O₁.₄ and GaAs(001), with two interfaces", "formula": "Ba32Ga48As40O86Si21", "method": "A stack is periodic, with two abrupt interfaces on GaAs(001), and has no native oxide, interlayer, hydrogen or fixed charge. Both of the channel's faces end in Ga. The insulator has just enough extra anions to take the electrons of the faces' cut bonds. The insulator was melted and quenched between the faces by the learned potential PET-MAD, with every mass set to 25 u, under restraints that keep the channel whole, its back bonds free of anions, the anions apart and the film unpolarised. Then r²SCAN relaxed it for up to about eight steps at one k-point, with the channel's inner planes held, and lined up the two sides by the potentials at their atoms. The insulator's edges are medians over 6 cells of the glass alone, which PET-MAD quenched and r²SCAN relaxed. They are from PBE0 with 1/ε∞ of exact exchange, in one snapshot of PET-MAD's zero-point and 300 K vibrations. The channel's edges are HSE06's at r²SCAN's lattice, with the valence edge raised as spin–orbit coupling raises r²SCAN's. The code is our DFT code, but for the channel's lattice and spin–orbit shift and the glass's ε∞, which are VASP's.", "check_against_measurements": {"summary": "This method failed its check, against internal photoemission from one group on 12 channels and photoemission from seven groups on silicon. Between channels, a change in the insulator's conduction edge over the channel's valence edge was 0.68 eV off (root mean square), where 0.5 was allowed and predicting no change gives 0.70. A change of insulator was 0.69 eV off for electrons, against 0.64, and 0.87 for holes, against 0.92. Without silica, both were about twice as far off as predicting no change. Against internal photoemission, the conduction edges of insulators other than silica lay 0.5 eV too low on silicon, on average, and 0.5 eV too high on germanium. Barriers for holes were 0.7 eV too high on average, and Al₂O₃'s and HfO₂'s on silicon 0.9 to 2.3 eV too high. Nine of the alloy channels weren't compared, SiGe among them. The channel's gap, which the barrier for electrons subtracts, is unchecked, as are the density, the permittivity and the bonds.", "properties": {}}, "caveats": ["The potential feels no long-range field, and it sets where the ions near the interface end up, and so the interface's dipole. Melting eight pairs again in r²SCAN moved their mean barriers by up to 0.7 eV, and the standard errors leave that out.", "A stack has a gap if r²SCAN gives it over 0.3 eV at its one k-point. The others are averaged in, and the mean is unsound if they are the majority.", "By our own rule, a cell is partly crystallised if its cations' strongest Bragg peak is over half a perfect crystal's. Glassy ones have 0.15 to 0.4 of it, and some lie between.", "The hybrid's gaps of these glasses can miss those of real films by about 2 eV either way. Silica's is 9.9 eV against a measured 8.9 (Afanas'ev and Stesmans, 2000)."], "this_stack": {"electron_barrier_ev": 2.704, "hole_barrier_ev": 2.341, "r2scan_gap_at_one_k_point_ev": 1.557}, "mean_of_all_stacks": {"electron_barrier_ev": 2.53, "hole_barrier_ev": 2.516, "percent_with_a_gap": 90.0}, "partly_crystallised": false, "strongest_bragg_peak_of_the_cations": 0.152, "mean_atom_of_the_channel_faces": {"bonds_to_insulator_anions": 2.0, "bonds_to_insulator_cations": 0.0, "bonds_along_the_face": 0.0, "share_with_under_four_bonds": 0.062}, "largest_force_left_ev_angstrom": 0.067, "quench_ps": 13.8, "structure_from_learned_potential": {"lattice_angstrom": [[11.336, 0.0, 0.0], [0.0, 11.336, 0.0], [0.0, 0.0, 36.83]], "sites_fractional": [["Ga", 0.9615, 0.9534, 0.3797], ["Ga", 0.2816, 0.2886, 0.3908], ["Ga", 0.0069, 0.5363, 0.388], ["Ga", 0.2478, 0.7027, 0.3881], ["Ga", 0.5168, 0.0332, 0.3814], ["Ga", 0.7242, 0.2202, 0.3797], ["Ga", 0.5222, 0.4635, 0.3839], ["Ga", 0.7317, 0.7788, 0.3855], ["As", 0.1232, 0.3846, 0.3522], ["As", 0.3663, 0.1378, 0.3479], ["As", 0.1345, 0.8621, 0.3521], ["As", 0.3906, 0.6105, 0.3473], ["As", 0.6312, 0.3601, 0.339], ["As", 0.8781, 0.1168, 0.3466], ["As", 0.622, 0.8928, 0.3422], ["As", 0.8645, 0.6395, 0.3491], ["Ga", 0.0078, 0.2547, 0.3101], ["Ga", 0.2488, 0.0021, 0.31], ["Ga", 0.999, 0.7508, 0.3088], ["Ga", 0.2509, 0.4984, 0.3093], ["Ga", 0.4923, 0.2449, 0.3057], ["Ga", 0.7539, 0.0029, 0.305], ["Ga", 0.4992, 0.7497, 0.3081], ["Ga", 0.7527, 0.5039, 0.3075], ["As", 0.125, 0.125, 0.2693], ["As", 0.375, 0.375, 0.2693], ["As", 0.125, 0.625, 0.2693], ["As", 0.375, 0.875, 0.2693], ["As", 0.625, 0.125, 0.2693], ["As", 0.875, 0.375, 0.2693], ["As", 0.625, 0.625, 0.2693], ["As", 0.875, 0.875, 0.2693], ["Ga", 0.0, 0.0, 0.2309], ["Ga", 0.25, 0.25, 0.2309], ["Ga", 0.0, 0.5, 0.2309], ["Ga", 0.25, 0.75, 0.2309], ["Ga", 0.5, 0.0, 0.2309], ["Ga", 0.75, 0.25, 0.2309], ["Ga", 0.5, 0.5, 0.2309], ["Ga", 0.75, 0.75, 0.2309], ["As", 0.125, 0.375, 0.1924], ["As", 0.375, 0.125, 0.1924], ["As", 0.125, 0.875, 0.1924], ["As", 0.375, 0.625, 0.1924], ["As", 0.625, 0.375, 0.1924], ["As", 0.875, 0.125, 0.1924], ["As", 0.625, 0.875, 0.1924], ["As", 0.875, 0.625, 0.1924], ["Ga", 0.0, 0.25, 0.1539], ["Ga", 0.25, 0.0, 0.1539], ["Ga", 0.0, 0.75, 0.1539], ["Ga", 0.25, 0.5, 0.1539], ["Ga", 0.5, 0.25, 0.1539], ["Ga", 0.75, 0.0, 0.1539], ["Ga", 0.5, 0.75, 0.1539], ["Ga", 0.75, 0.5, 0.1539], ["As", 0.125, 0.125, 0.1154], ["As", 0.375, 0.375, 0.1154], ["As", 0.125, 0.625, 0.1154], ["As", 0.375, 0.875, 0.1154], ["As", 0.625, 0.125, 0.1154], ["As", 0.875, 0.375, 0.1154], ["As", 0.625, 0.625, 0.1154], ["As", 0.875, 0.875, 0.1154], ["Ga", 0.9999, 0.0014, 0.0776], ["Ga", 0.2488, 0.2474, 0.0751], ["Ga", 0.0006, 0.5004, 0.0752], ["Ga", 0.2515, 0.7468, 0.0753], ["Ga", 0.5028, 0.0015, 0.0766], ["Ga", 0.7592, 0.2392, 0.0773], ["Ga", 0.4983, 0.5056, 0.0781], ["Ga", 0.7482, 0.7466, 0.0753], ["As", 0.1251, 0.3743, 0.0346], ["As", 0.383, 0.1281, 0.0358], ["As", 0.1216, 0.876, 0.0377], ["As", 0.3861, 0.6287, 0.036], ["As", 0.6277, 0.3751, 0.0439], ["As", 0.8984, 0.135, 0.0382], ["As", 0.6292, 0.8819, 0.0369], ["As", 0.8704, 0.6176, 0.0343], ["Ga", 0.9897, 0.3003, 0.9858], ["Ga", 0.2657, 0.9868, 0.0016], ["Ga", 0.9805, 0.7693, 0.9992], ["Ga", 0.2776, 0.481, 0.0006], ["Ga", 0.4969, 0.2834, 0.0019], ["Ga", 0.7866, 0.992, 0.0048], ["Ga", 0.4828, 0.7874, 0.9977], ["Ga", 0.7477, 0.4663, 0.9982], ["Si", 0.6526, 0.8224, 0.5715], ["Si", 0.809, 0.3509, 0.5096], ["O", 0.864, 0.9819, 0.6538], ["O", 0.6025, 0.7455, 0.4143], ["O", 0.3233, 0.2869, 0.707], ["O", 0.6397, 0.985, 0.7826], ["Ba", 0.5066, 0.9278, 0.832], ["Ba", 0.4566, 0.1853, 0.6598], ["O", 0.9533, 0.0835, 0.5386], ["Ba", 0.7347, 0.1125, 0.5794], ["O", 0.8589, 0.2782, 0.6115], ["O", 0.4669, 0.5358, 0.6838], ["O", 0.2199, 0.4751, 0.5953], ["O", 0.3222, 0.2236, 0.4962], ["O", 0.016, 0.4453, 0.9564], ["O", 0.7368, 0.0558, 0.7102], ["O", 0.4452, 0.9297, 0.9091], ["O", 0.7492, 0.417, 0.4731], ["O", 0.3085, 0.1826, 0.6026], ["O", 0.6024, 0.3482, 0.6994], ["O", 0.7762, 0.8838, 0.5818], ["O", 0.0323, 0.1503, 0.6668], ["O", 0.3655, 0.9576, 0.6836], ["Ba", 0.0707, 0.2126, 0.5948], ["Si", 0.5971, 0.9158, 0.4924], ["O", 0.2766, 0.2695, 0.8142], ["Ba", 0.2334, 0.821, 0.9216], ["O", 0.197, 0.4827, 0.7977], ["Si", 0.9946, 0.2298, 0.7822], ["Ba", 0.0118, 0.5794, 0.4863], ["O", 0.8703, 0.4596, 0.5302], ["Si", 0.0076, 0.0109, 0.6584], ["O", 0.2083, 0.6944, 0.4984], ["O", 0.274, 0.6767, 0.6305], ["O", 0.9002, 0.7958, 0.483], ["O", 0.1737, 0.7661, 0.766], ["O", 0.7784, 0.2292, 0.9123], ["Ba", 0.018, 0.5944, 0.7587], ["O", 0.3505, 0.8643, 0.982], ["O", 0.2192, 0.0514, 0.9567], ["Si", 0.2776, 0.8224, 0.7907], ["Ba", 0.4203, 0.4302, 0.7454], ["O", 0.6894, 0.5221, 0.9564], ["Ba", 0.1851, 0.0537, 0.837], ["O", 0.1806, 0.1917, 0.9002], ["O", 0.1562, 0.389, 0.4803], ["O", 0.5378, 0.3924, 0.6293], ["Ba", 0.9815, 0.8705, 0.5616], ["O", 0.1296, 0.617, 0.4104], ["Ba", 0.8613, 0.7043, 0.6753], ["O", 0.1063, 0.1524, 0.4885], ["O", 0.8705, 0.2693, 0.7674], ["Ba", 0.8278, 0.2626, 0.6773], ["O", 0.0157, 0.1837, 0.9505], ["Ba", 0.5208, 0.7118, 0.6377], ["O", 0.862, 0.7308, 0.7385], ["Ba", 0.2065, 0.7774, 0.6942], ["O", 0.7108, 0.9315, 0.4655], ["Si", 0.7265, 0.9934, 0.67], ["O", 0.5009, 0.313, 0.8015], ["Ba", 0.2107, 0.097, 0.7233], ["O", 0.7349, 0.0893, 0.9664], ["Si", 0.7307, 0.2286, 0.9534], ["O", 0.8181, 0.3174, 0.9792], ["Ba", 0.3116, 0.6036, 0.8448], ["O", 0.246, 0.8767, 0.5425], ["O", 0.6116, 0.1391, 0.4044], ["O", 0.0498, 0.9311, 0.6926], ["O", 0.8576, 0.8785, 0.4135], ["O", 0.6944, 0.5327, 0.6604], ["Ba", 0.9949, 0.3445, 0.8919], ["O", 0.3121, 0.9587, 0.7791], ["Si", 0.2371, 0.7362, 0.5385], ["Ba", 0.7884, 0.6953, 0.9356], ["O", 0.0311, 0.6885, 0.9564], ["O", 0.8017, 0.3073, 0.4129], ["O", 0.3383, 0.6547, 0.5603], ["Ba", 0.3209, 0.9632, 0.6072], ["Si", 0.8512, 0.9035, 0.4603], ["O", 0.8694, 0.8743, 0.9776], ["Ba", 0.8646, 0.9335, 0.7571], ["O", 0.6553, 0.679, 0.5771], ["O", 0.4867, 0.4548, 0.5047], ["Si", 0.2392, 0.6148, 0.5928], ["O", 0.1327, 0.6858, 0.5687], ["Ba", 0.3892, 0.3507, 0.5637], ["O", 0.3999, 0.7431, 0.7888], ["Ba", 0.832, 0.0046, 0.9102], ["Si", 0.1671, 0.3473, 0.7994], ["Si", 0.5274, 0.8124, 0.9122], ["O", 0.4041, 0.384, 0.4088], ["O", 0.6617, 0.0902, 0.6446], ["O", 0.5285, 0.0348, 0.4999], ["Si", 0.0933, 0.5612, 0.9431], ["O", 0.0436, 0.3023, 0.8212], ["Si", 0.4826, 0.8073, 0.4292], ["Ba", 0.7406, 0.4532, 0.5922], ["O", 0.1109, 0.2948, 0.7607], ["Ba", 0.5204, 0.8836, 0.7321], ["O", 0.0237, 0.0926, 0.7864], ["O", 0.7021, 0.2921, 0.5319], ["O", 0.6486, 0.4933, 0.4162], ["Ba", 0.2251, 0.4494, 0.6671], ["O", 0.229, 0.5609, 0.9588], ["O", 0.4536, 0.7052, 0.8921], ["O", 0.9244, 0.0273, 0.4671], ["Ba", 0.6343, 0.6063, 0.5055], ["O", 0.0977, 0.5612, 0.8993], ["O", 0.361, 0.732, 0.4247], ["Si", 0.4144, 0.2787, 0.8345], ["O", 0.3849, 0.3761, 0.9792], ["O", 0.0767, 0.5871, 0.6949], ["O", 0.6427, 0.8397, 0.5265], ["Ba", 0.4097, 0.1571, 0.9188], ["Ba", 0.5468, 0.2549, 0.4726], ["O", 0.0694, 0.9784, 0.6193], ["O", 0.4115, 0.3738, 0.8677], ["O", 0.67, 0.8621, 0.6738], ["Ba", 0.6575, 0.1956, 0.7643], ["Ba", 0.3293, 0.5293, 0.4653], ["O", 0.8962, 0.2512, 0.4918], ["O", 0.4515, 0.941, 0.4171], ["Si", 0.2016, 0.2568, 0.4745], ["O", 0.0607, 0.9947, 0.9073], ["O", 0.4269, 0.1435, 0.8496], ["O", 0.8943, 0.5145, 0.4256], ["Si", 0.9668, 0.1278, 0.4974], ["O", 0.2425, 0.828, 0.8351], ["O", 0.2235, 0.2185, 0.4316], ["O", 0.5559, 0.757, 0.9534], ["Ba", 0.4885, 0.4958, 0.9275], ["Si", 0.1178, 0.1056, 0.9296], ["O", 0.504, 0.8171, 0.4737], ["O", 0.6582, 0.8388, 0.8947], ["Si", 0.7738, 0.4346, 0.4292], ["Ba", 0.3051, 0.9904, 0.4839], ["O", 0.5904, 0.2662, 0.9582], ["Si", 0.5764, 0.4518, 0.6689], ["O", 0.5396, 0.8829, 0.5905]]}, "structure_after_r2scan": {"lattice_angstrom": [[11.336, 0.0, 0.0], [0.0, 11.336, 0.0], [0.0, 0.0, 36.83]], "sites_fractional": [["Ga", 0.9621, 0.9545, 0.3804], ["Ga", 0.2832, 0.2862, 0.3908], ["Ga", 0.0062, 0.5366, 0.3882], ["Ga", 0.2469, 0.7037, 0.3884], ["Ga", 0.5182, 0.0338, 0.3818], ["Ga", 0.7256, 0.2201, 0.3796], ["Ga", 0.5213, 0.4631, 0.3838], ["Ga", 0.7323, 0.779, 0.3861], ["As", 0.1233, 0.3838, 0.3529], ["As", 0.3671, 0.1367, 0.3479], ["As", 0.1339, 0.8628, 0.3523], ["As", 0.3896, 0.6101, 0.3477], ["As", 0.6312, 0.3599, 0.339], ["As", 0.8787, 0.1159, 0.3466], ["As", 0.622, 0.8922, 0.3426], ["As", 0.8638, 0.6396, 0.3492], ["Ga", 0.0081, 0.2548, 0.3103], ["Ga", 0.2488, 0.002, 0.31], ["Ga", 0.9985, 0.7508, 0.309], ["Ga", 0.2501, 0.4975, 0.3096], ["Ga", 0.4924, 0.2446, 0.3058], ["Ga", 0.7537, 0.0023, 0.3052], ["Ga", 0.4987, 0.7491, 0.3086], ["Ga", 0.7526, 0.5036, 0.3077], ["As", 0.125, 0.125, 0.2693], ["As", 0.375, 0.375, 0.2693], ["As", 0.125, 0.625, 0.2693], ["As", 0.375, 0.875, 0.2693], ["As", 0.625, 0.125, 0.2693], ["As", 0.875, 0.375, 0.2693], ["As", 0.625, 0.625, 0.2693], ["As", 0.875, 0.875, 0.2693], ["Ga", 0.0, 0.0, 0.2309], ["Ga", 0.25, 0.25, 0.2309], ["Ga", 0.0, 0.5, 0.2309], ["Ga", 0.25, 0.75, 0.2309], ["Ga", 0.5, 0.0, 0.2309], ["Ga", 0.75, 0.25, 0.2309], ["Ga", 0.5, 0.5, 0.2309], ["Ga", 0.75, 0.75, 0.2309], ["As", 0.125, 0.375, 0.1924], ["As", 0.375, 0.125, 0.1924], ["As", 0.125, 0.875, 0.1924], ["As", 0.375, 0.625, 0.1924], ["As", 0.625, 0.375, 0.1924], ["As", 0.875, 0.125, 0.1924], ["As", 0.625, 0.875, 0.1924], ["As", 0.875, 0.625, 0.1924], ["Ga", 0.0, 0.25, 0.1539], ["Ga", 0.25, 0.0, 0.1539], ["Ga", 0.0, 0.75, 0.1539], ["Ga", 0.25, 0.5, 0.1539], ["Ga", 0.5, 0.25, 0.1539], ["Ga", 0.75, 0.0, 0.1539], ["Ga", 0.5, 0.75, 0.1539], ["Ga", 0.75, 0.5, 0.1539], ["As", 0.125, 0.125, 0.1154], ["As", 0.375, 0.375, 0.1154], ["As", 0.125, 0.625, 0.1154], ["As", 0.375, 0.875, 0.1154], ["As", 0.625, 0.125, 0.1154], ["As", 0.875, 0.375, 0.1154], ["As", 0.625, 0.625, 0.1154], ["As", 0.875, 0.875, 0.1154], ["Ga", 0.0005, 0.0014, 0.0776], ["Ga", 0.2489, 0.2475, 0.0754], ["Ga", 0.0011, 0.4994, 0.0754], ["Ga", 0.2514, 0.7466, 0.0755], ["Ga", 0.5024, 0.001, 0.0766], ["Ga", 0.7584, 0.2403, 0.0774], ["Ga", 0.4981, 0.5053, 0.078], ["Ga", 0.7482, 0.7461, 0.0754], ["As", 0.1238, 0.3717, 0.0354], ["As", 0.3814, 0.1268, 0.0361], ["As", 0.1202, 0.8741, 0.0382], ["As", 0.3842, 0.6274, 0.0363], ["As", 0.627, 0.3748, 0.0442], ["As", 0.8963, 0.1347, 0.0383], ["As", 0.6284, 0.8805, 0.0372], ["As", 0.8685, 0.6153, 0.0351], ["Ga", 0.9848, 0.2937, 0.9876], ["Ga", 0.2638, 0.984, 0.0021], ["Ga", 0.9775, 0.7676, 0.0004], ["Ga", 0.2743, 0.4794, 0.0012], ["Ga", 0.495, 0.2823, 0.0027], ["Ga", 0.7849, 0.9903, 0.0048], ["Ga", 0.4813, 0.7845, 0.9982], ["Ga", 0.7475, 0.4647, 0.9981], ["Si", 0.6554, 0.8191, 0.5715], ["Si", 0.8069, 0.351, 0.5093], ["O", 0.8614, 0.9746, 0.658], ["O", 0.6018, 0.745, 0.4143], ["O", 0.3217, 0.2834, 0.7067], ["O", 0.6452, 0.9857, 0.785], ["Ba", 0.5074, 0.927, 0.8331], ["Ba", 0.459, 0.1812, 0.6601], ["O", 0.9552, 0.08, 0.5383], ["Ba", 0.7371, 0.1087, 0.5778], ["O", 0.8619, 0.2728, 0.6113], ["O", 0.4644, 0.5282, 0.6827], ["O", 0.2279, 0.4747, 0.5945], ["O", 0.32, 0.2261, 0.4968], ["O", 0.0105, 0.4414, 0.9598], ["O", 0.7177, 0.0513, 0.71], ["O", 0.442, 0.9257, 0.9098], ["O", 0.7471, 0.4126, 0.4722], ["O", 0.3106, 0.1775, 0.6036], ["O", 0.6023, 0.344, 0.6994], ["O", 0.7785, 0.8792, 0.5832], ["O", 0.0302, 0.1425, 0.668], ["O", 0.3646, 0.9573, 0.6845], ["Ba", 0.073, 0.2005, 0.5965], ["Si", 0.5985, 0.9157, 0.4926], ["O", 0.2705, 0.2672, 0.8175], ["Ba", 0.2308, 0.8148, 0.9218], ["O", 0.2036, 0.4772, 0.7941], ["Si", 0.9905, 0.2284, 0.784], ["Ba", 0.0123, 0.579, 0.4853], ["O", 0.8669, 0.4622, 0.5291], ["Si", 0.0054, 0.0029, 0.66], ["O", 0.209, 0.6924, 0.4984], ["O", 0.2775, 0.6757, 0.6302], ["O", 0.9009, 0.7968, 0.4833], ["O", 0.1777, 0.7623, 0.766], ["O", 0.7751, 0.2288, 0.9129], ["Ba", 0.0197, 0.5943, 0.759], ["O", 0.3483, 0.8609, 0.9833], ["O", 0.2158, 0.0465, 0.9573], ["Si", 0.2792, 0.8226, 0.7908], ["Ba", 0.4179, 0.4271, 0.7448], ["O", 0.6903, 0.5208, 0.9565], ["Ba", 0.1852, 0.0502, 0.8382], ["O", 0.1772, 0.1872, 0.9012], ["O", 0.1554, 0.3889, 0.4769], ["O", 0.5419, 0.3862, 0.6289], ["Ba", 0.981, 0.8653, 0.5599], ["O", 0.129, 0.6176, 0.4104], ["Ba", 0.8579, 0.7018, 0.6763], ["O", 0.1057, 0.1529, 0.4875], ["O", 0.8702, 0.2674, 0.7661], ["Ba", 0.8237, 0.2527, 0.6768], ["O", 0.013, 0.1797, 0.9518], ["Ba", 0.5231, 0.7037, 0.6368], ["O", 0.8607, 0.73, 0.7397], ["Ba", 0.2089, 0.774, 0.6938], ["O", 0.7106, 0.9313, 0.4651], ["Si", 0.7199, 0.9874, 0.6698], ["O", 0.494, 0.3123, 0.802], ["Ba", 0.211, 0.0928, 0.7226], ["O", 0.733, 0.0867, 0.9666], ["Si", 0.7276, 0.2264, 0.954], ["O", 0.8137, 0.3131, 0.9804], ["Ba", 0.3241, 0.6011, 0.8411], ["O", 0.2436, 0.8774, 0.5422], ["O", 0.6123, 0.1408, 0.4045], ["O", 0.0498, 0.9252, 0.6944], ["O", 0.8585, 0.8778, 0.4136], ["O", 0.6929, 0.5304, 0.6607], ["Ba", 0.9933, 0.3417, 0.8937], ["O", 0.3089, 0.9602, 0.7797], ["Si", 0.2382, 0.7365, 0.5382], ["Ba", 0.7866, 0.6957, 0.9359], ["O", 0.0267, 0.6855, 0.9583], ["O", 0.8068, 0.3099, 0.4112], ["O", 0.3422, 0.6589, 0.5602], ["Ba", 0.3246, 0.9561, 0.6073], ["Si", 0.8512, 0.9039, 0.4603], ["O", 0.8672, 0.8717, 0.9788], ["Ba", 0.8638, 0.9364, 0.7553], ["O", 0.6576, 0.6753, 0.576], ["O", 0.4868, 0.4555, 0.5044], ["Si", 0.2442, 0.6147, 0.5923], ["O", 0.1355, 0.684, 0.5688], ["Ba", 0.3925, 0.3459, 0.5629], ["O", 0.4043, 0.7473, 0.7885], ["Ba", 0.8274, 0.0053, 0.9088], ["Si", 0.1662, 0.3442, 0.7992], ["Si", 0.5243, 0.8085, 0.9127], ["O", 0.4051, 0.382, 0.4087], ["O", 0.6622, 0.0827, 0.6425], ["O", 0.53, 0.0348, 0.5005], ["Si", 0.0854, 0.5567, 0.9452], ["O", 0.0381, 0.312, 0.821], ["Si", 0.4829, 0.8082, 0.4296], ["Ba", 0.7459, 0.4514, 0.5925], ["O", 0.1121, 0.2804, 0.762], ["Ba", 0.5227, 0.8876, 0.7324], ["O", 0.0102, 0.0915, 0.7927], ["O", 0.7006, 0.2935, 0.5323], ["O", 0.6481, 0.4924, 0.4159], ["Ba", 0.2268, 0.4461, 0.666], ["O", 0.2231, 0.5574, 0.9595], ["O", 0.4502, 0.7008, 0.893], ["O", 0.9234, 0.0282, 0.4669], ["Ba", 0.6364, 0.606, 0.505], ["O", 0.0827, 0.555, 0.9014], ["O", 0.3607, 0.7339, 0.4248], ["Si", 0.4105, 0.2767, 0.8357], ["O", 0.3827, 0.3751, 0.9805], ["O", 0.0764, 0.5842, 0.6948], ["O", 0.6479, 0.8412, 0.5266], ["Ba", 0.4059, 0.154, 0.9197], ["Ba", 0.5449, 0.2561, 0.4718], ["O", 0.0645, 0.9688, 0.6207], ["O", 0.4106, 0.3721, 0.8688], ["O", 0.6653, 0.8553, 0.6737], ["Ba", 0.6544, 0.1957, 0.7652], ["Ba", 0.3303, 0.5295, 0.4647], ["O", 0.8957, 0.2506, 0.4928], ["O", 0.4531, 0.9426, 0.4179], ["Si", 0.2016, 0.2561, 0.4734], ["O", 0.0555, 0.9911, 0.9081], ["O", 0.4249, 0.1418, 0.8507], ["O", 0.8923, 0.5175, 0.4257], ["Si", 0.9673, 0.1273, 0.4973], ["O", 0.2448, 0.824, 0.8352], ["O", 0.2289, 0.2117, 0.4314], ["O", 0.554, 0.7543, 0.9539], ["Ba", 0.4866, 0.4935, 0.9282], ["Si", 0.1138, 0.1011, 0.9305], ["O", 0.5052, 0.8167, 0.4741], ["O", 0.6548, 0.8348, 0.8949], ["Si", 0.7738, 0.4345, 0.4286], ["Ba", 0.3069, 0.992, 0.4836], ["O", 0.5876, 0.2638, 0.9592], ["Si", 0.5767, 0.4465, 0.6686], ["O", 0.5408, 0.8776, 0.5902]]}, "definitions": "The barrier for holes is the channel's valence edge less the insulator's, and that for electrons is the insulator's conduction edge less the channel's. By our own rule, the glass's valence edge passes over one filled level for every 20 anions, which in oxides usually puts it 0.2 to 0.7 eV under the highest, and with nitrogen can put it further. Its conduction edge passes over up to as many empty levels that are spread over fewer than ten atoms.", "run_times": ["r²SCAN and HSE06 on the channel's crystal in our DFT code (8 atoms): 46 s on 16 vCPUs (Intel Xeon).", "melt, quench and vibrations of the glass with PET-MAD, 6 runs (101 atoms): 2,441 to 2,555 s each on 4 vCPUs (AMD EPYC).", "r²SCAN relaxation of the glass in our DFT code, 6 runs (101 atoms): 226 to 687 s each on 16 vCPUs (AMD EPYC, Intel Xeon).", "levels of the glass in our DFT code, once with HSE06 and twice with dielectric-dependent PBE0, 6 runs (101 atoms): 217 to 261 s each on 16 vCPUs (AMD EPYC).", "melt and quench of the insulator on the channel with PET-MAD, 10 runs (227 atoms): 557 to 1,457 s each on 16 vCPUs (AMD EPYC, Intel Xeon).", "r²SCAN relaxation of the stack in our DFT code, 10 runs (227 atoms): 306 to 691 s each on 16 vCPUs (Intel Xeon)."]}